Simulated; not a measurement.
{"material": "amorphous Al₂Hf₂O₇ on SiGe", "family": "amorphous insulators on silicon, germanium and other cubic channels", "design": {"channel": "SiGe", "host": "Al", "guest": "Hf", "share": 0.5, "nitrogen": 0}, "what": "one periodic stack of amorphous Al₂Hf₂O₇ and SiGe(001), with two interfaces", "formula": "Al24Hf24Ge44O100Si44", "method": "A stack is periodic, with two abrupt interfaces on SiGe(001), and has no native oxide, interlayer, hydrogen or fixed charge. The insulator has just enough extra anions to take the electrons of the faces' cut bonds. The channel is an unstrained, ordered cell of eight atoms, and not a random alloy. The insulator was melted and quenched between the faces by the learned potential PET-MAD, with every mass set to 25 u, under restraints that keep the channel whole, its back bonds free of anions, the anions apart and the film unpolarised. Then r²SCAN relaxed it for up to about eight steps at one k-point, with the channel's inner planes held, and lined up the two sides by the potentials at their atoms. The insulator's edges are medians over 6 cells of the glass alone, which PET-MAD quenched and r²SCAN relaxed. They are from PBE0 with 1/ε∞ of exact exchange, in one snapshot of PET-MAD's zero-point and 300 K vibrations. The channel's edges are HSE06's at r²SCAN's lattice, with the valence edge raised as spin–orbit coupling raises r²SCAN's. The code is our DFT code, but for the channel's lattice and spin–orbit shift and the glass's ε∞, which are VASP's.", "check_against_measurements": {"summary": "This method failed its check, against internal photoemission from one group on 12 channels and photoemission from seven groups on silicon. Between channels, a change in the insulator's conduction edge over the channel's valence edge was 0.68 eV off (root mean square), where 0.5 was allowed and predicting no change gives 0.70. A change of insulator was 0.69 eV off for electrons, against 0.64, and 0.87 for holes, against 0.92. Without silica, both were about twice as far off as predicting no change. Against internal photoemission, the conduction edges of insulators other than silica lay 0.5 eV too low on silicon, on average, and 0.5 eV too high on germanium. Barriers for holes were 0.7 eV too high on average, and Al₂O₃'s and HfO₂'s on silicon 0.9 to 2.3 eV too high. Nine of the alloy channels weren't compared, SiGe among them. The channel's gap, which the barrier for electrons subtracts, is unchecked, as are the density, the permittivity and the bonds.", "properties": {}}, "caveats": ["The potential feels no long-range field, and it sets where the ions near the interface end up, and so the interface's dipole. Melting eight pairs again in r²SCAN moved their mean barriers by up to 0.7 eV, and the standard errors leave that out.", "A stack has a gap if r²SCAN gives it over 0.3 eV at its one k-point. The others are averaged in, and the mean is unsound if they are the majority.", "By our own rule, a cell is partly crystallised if its cations' strongest Bragg peak is over half a perfect crystal's. Glassy ones have 0.15 to 0.4 of it, and some lie between.", "The hybrid's gaps of these glasses can miss those of real films by about 2 eV either way. Silica's is 9.9 eV against a measured 8.9 (Afanas'ev and Stesmans, 2000)."], "this_stack": {"electron_barrier_ev": 2.427, "hole_barrier_ev": 3.335, "r2scan_gap_at_one_k_point_ev": 0.935}, "mean_of_all_stacks": {"electron_barrier_ev": 2.212, "hole_barrier_ev": 3.549, "percent_with_a_gap": 90.0}, "partly_crystallised": false, "strongest_bragg_peak_of_the_cations": 0.223, "mean_atom_of_the_channel_faces": {"bonds_to_insulator_anions": 1.938, "bonds_to_insulator_cations": 0.0, "bonds_along_the_face": 0.0, "share_with_under_four_bonds": 0.062}, "largest_force_left_ev_angstrom": 0.108, "quench_ps": 13.8, "structure_from_learned_potential": {"lattice_angstrom": [[11.106, 0.0, 0.0], [0.0, 11.106, 0.0], [0.0, 0.0, 31.384]], "sites_fractional": [["Si", 0.9854, 0.9863, 0.446], ["Ge", 0.2641, 0.2763, 0.4404], ["Si", 0.0117, 0.5206, 0.4329], ["Ge", 0.219, 0.7272, 0.4382], ["Si", 0.5157, 0.0232, 0.4476], ["Ge", 0.7256, 0.2342, 0.4467], ["Si", 0.4831, 0.4763, 0.4445], ["Ge", 0.7722, 0.7784, 0.4468], ["Si", 0.1235, 0.3816, 0.3943], ["Ge", 0.3807, 0.1259, 0.4001], ["Si", 0.1139, 0.8788, 0.3979], ["Ge", 0.3786, 0.6194, 0.4], ["Si", 0.6163, 0.3724, 0.3992], ["Ge", 0.8786, 0.1261, 0.402], ["Si", 0.6168, 0.8786, 0.4032], ["Ge", 0.8727, 0.6378, 0.396], ["Si", 0.0014, 0.2478, 0.355], ["Ge", 0.2473, 0.0017, 0.3559], ["Si", 0.002, 0.7537, 0.3522], ["Ge", 0.2519, 0.5032, 0.3524], ["Si", 0.5021, 0.2479, 0.3538], ["Ge", 0.7453, 0.0017, 0.3566], ["Si", 0.5034, 0.7493, 0.3568], ["Ge", 0.7442, 0.5009, 0.3557], ["Si", 0.1223, 0.125, 0.3096], ["Ge", 0.3778, 0.375, 0.3096], ["Si", 0.1223, 0.625, 0.3096], ["Ge", 0.3778, 0.875, 0.3096], ["Si", 0.6223, 0.125, 0.3096], ["Ge", 0.8778, 0.375, 0.3096], ["Si", 0.6223, 0.625, 0.3096], ["Ge", 0.8778, 0.875, 0.3096], ["Si", 0.0027, 0.0, 0.2654], ["Ge", 0.2472, 0.25, 0.2654], ["Si", 0.0027, 0.5, 0.2654], ["Ge", 0.2472, 0.75, 0.2654], ["Si", 0.5027, 0.0, 0.2654], ["Ge", 0.7472, 0.25, 0.2654], ["Si", 0.5027, 0.5, 0.2654], ["Ge", 0.7472, 0.75, 0.2654], ["Si", 0.1223, 0.375, 0.2212], ["Ge", 0.3778, 0.125, 0.2212], ["Si", 0.1223, 0.875, 0.2212], ["Ge", 0.3778, 0.625, 0.2212], ["Si", 0.6223, 0.375, 0.2212], ["Ge", 0.8778, 0.125, 0.2212], ["Si", 0.6223, 0.875, 0.2212], ["Ge", 0.8778, 0.625, 0.2212], ["Si", 0.0027, 0.25, 0.1769], ["Ge", 0.2472, 0.0, 0.1769], ["Si", 0.0027, 0.75, 0.1769], ["Ge", 0.2472, 0.5, 0.1769], ["Si", 0.5027, 0.25, 0.1769], ["Ge", 0.7472, 0.0, 0.1769], ["Si", 0.5027, 0.75, 0.1769], ["Ge", 0.7472, 0.5, 0.1769], ["Si", 0.1223, 0.125, 0.1327], ["Ge", 0.3778, 0.375, 0.1327], ["Si", 0.1223, 0.625, 0.1327], ["Ge", 0.3778, 0.875, 0.1327], ["Si", 0.6223, 0.125, 0.1327], ["Ge", 0.8778, 0.375, 0.1327], ["Si", 0.6223, 0.625, 0.1327], ["Ge", 0.8778, 0.875, 0.1327], ["Si", 0.0068, 0.9971, 0.0873], ["Ge", 0.2567, 0.2374, 0.0893], ["Si", 0.0065, 0.4971, 0.0872], ["Ge", 0.2459, 0.7507, 0.0851], ["Si", 0.5054, 0.9995, 0.0868], ["Ge", 0.7498, 0.2471, 0.087], ["Si", 0.5011, 0.5062, 0.0906], ["Ge", 0.755, 0.7421, 0.0881], ["Si", 0.129, 0.3602, 0.0481], ["Ge", 0.3851, 0.1207, 0.0393], ["Si", 0.1193, 0.8726, 0.0387], ["Ge", 0.3929, 0.6354, 0.043], ["Si", 0.6167, 0.3793, 0.0486], ["Ge", 0.8908, 0.1276, 0.0428], ["Si", 0.628, 0.8684, 0.046], ["Ge", 0.8914, 0.6265, 0.0407], ["Si", 0.0388, 0.2265, 0.9971], ["Ge", 0.2462, 0.002, 0.99], ["Si", 0.9788, 0.7683, 0.989], ["Ge", 0.278, 0.474, 0.011], ["Si", 0.4867, 0.2818, 0.9997], ["Ge", 0.7723, 0.9781, 0.0038], ["Si", 0.5398, 0.7364, 0.9949], ["Ge", 0.7337, 0.5131, 0.0039], ["O", 0.5584, 0.5352, 0.4821], ["O", 0.7926, 0.4573, 0.7325], ["O", 0.7207, 0.0338, 0.7324], ["O", 0.3594, 0.196, 0.8885], ["O", 0.5584, 0.5716, 0.574], ["O", 0.5038, 0.2915, 0.8162], ["O", 0.8772, 0.3494, 0.659], ["O", 0.9856, 0.29, 0.9561], ["O", 0.0981, 0.144, 0.7946], ["O", 0.7429, 0.2781, 0.5027], ["O", 0.0676, 0.4267, 0.8009], ["Hf", 0.9457, 0.9864, 0.6111], ["Hf", 0.1987, 0.893, 0.6992], ["O", 0.5456, 0.8135, 0.6116], ["O", 0.5533, 0.0555, 0.5777], ["Hf", 0.1606, 0.5494, 0.5705], ["O", 0.4364, 0.6506, 0.6446], ["Al", 0.3412, 0.052, 0.8695], ["O", 0.6191, 0.9216, 0.7965], ["Hf", 0.8888, 0.685, 0.5646], ["O", 0.7046, 0.0392, 0.958], ["O", 0.8466, 0.5909, 0.6161], ["O", 0.277, 0.1719, 0.5639], ["Hf", 0.1447, 0.5803, 0.9171], ["O", 0.0048, 0.1564, 0.6047], ["Hf", 0.8047, 0.2754, 0.7208], ["O", 0.927, 0.0228, 0.8979], ["Al", 0.4127, 0.0786, 0.5503], ["Hf", 0.6693, 0.9415, 0.6106], ["O", 0.1379, 0.6224, 0.8327], ["O", 0.5243, 0.477, 0.7452], ["O", 0.7357, 0.729, 0.4986], ["Al", 0.5381, 0.8341, 0.8987], ["Al", 0.3881, 0.8464, 0.5143], ["O", 0.5059, 0.8027, 0.9516], ["O", 0.4499, 0.9859, 0.4929], ["O", 0.8042, 0.3403, 0.5793], ["O", 0.4381, 0.9332, 0.876], ["O", 0.0764, 0.9671, 0.5643], ["O", 0.0325, 0.9471, 0.7366], ["Hf", 0.8711, 0.5326, 0.6789], ["Al", 0.1698, 0.5888, 0.7133], ["O", 0.1846, 0.5479, 0.9754], ["O", 0.2227, 0.5412, 0.6614], ["O", 0.0553, 0.8682, 0.8208], ["O", 0.1528, 0.7372, 0.7218], ["O", 0.0284, 0.234, 0.8651], ["Hf", 0.4452, 0.9296, 0.7809], ["O", 0.9915, 0.4715, 0.8928], ["O", 0.8875, 0.8861, 0.4614], ["O", 0.7753, 0.0865, 0.5872], ["Hf", 0.6901, 0.4816, 0.6035], ["O", 0.3249, 0.4404, 0.5916], ["O", 0.0017, 0.2851, 0.5378], ["O", 0.3637, 0.7758, 0.8088], ["Hf", 0.7095, 0.7749, 0.827], ["Al", 0.466, 0.8112, 0.6692], ["O", 0.4975, 0.7447, 0.5307], ["O", 0.5883, 0.3193, 0.6069], ["Hf", 0.7395, 0.8601, 0.7089], ["Al", 0.5279, 0.289, 0.6586], ["O", 0.4985, 0.0928, 0.7528], ["O", 0.5853, 0.9577, 0.6707], ["Al", 0.3657, 0.5125, 0.6403], ["O", 0.3838, 0.8768, 0.7226], ["Hf", 0.3334, 0.3355, 0.5364], ["Hf", 0.3917, 0.361, 0.8705], ["O", 0.8142, 0.8187, 0.7679], ["O", 0.5758, 0.2522, 0.9609], ["Hf", 0.7563, 0.0458, 0.899], ["Hf", 0.2109, 0.7938, 0.8463], ["Al", 0.1228, 0.4119, 0.6612], ["O", 0.3817, 0.3745, 0.983], ["O", 0.4857, 0.226, 0.5325], ["O", 0.8572, 0.6834, 0.8373], ["O", 0.2606, 0.4565, 0.8967], ["O", 0.8075, 0.4229, 0.8297], ["Al", 0.943, 0.3172, 0.9045], ["Al", 0.413, 0.1976, 0.7858], ["Hf", 0.6791, 0.2982, 0.8367], ["Al", 0.387, 0.423, 0.7315], ["O", 0.2928, 0.6904, 0.5775], ["O", 0.5884, 0.7515, 0.7046], ["Al", 0.0683, 0.1027, 0.7413], ["Hf", 0.2003, 0.848, 0.5948], ["O", 0.2706, 0.7909, 0.4852], ["Hf", 0.0337, 0.0438, 0.8496], ["Al", 0.9491, 0.8916, 0.78], ["O", 0.6806, 0.1151, 0.8446], ["Al", 0.6706, 0.3404, 0.9299], ["O", 0.04, 0.5019, 0.6999], ["O", 0.6915, 0.8821, 0.8827], ["O", 0.0861, 0.9124, 0.645], ["O", 0.4411, 0.1596, 0.6707], ["Hf", 0.8829, 0.409, 0.5209], ["O", 0.8255, 0.8515, 0.58], ["Al", 0.9435, 0.3031, 0.6087], ["O", 0.9218, 0.434, 0.4601], ["Hf", 0.945, 0.5296, 0.8351], ["O", 0.2211, 0.4693, 0.5208], ["Hf", 0.6468, 0.5869, 0.7287], ["O", 0.6507, 0.2294, 0.688], ["O", 0.5785, 0.3808, 0.8861], ["O", 0.6262, 0.1113, 0.4603], ["O", 0.0207, 0.7043, 0.9463], ["Al", 0.2276, 0.4962, 0.8089], ["O", 0.0631, 0.7184, 0.5834], ["O", 0.6712, 0.5115, 0.6649], ["O", 0.2106, 0.0751, 0.7148], ["O", 0.7585, 0.5472, 0.5419], ["O", 0.0613, 0.4206, 0.6094], ["O", 0.4277, 0.4048, 0.6748], ["O", 0.812, 0.686, 0.7018], ["O", 0.238, 0.7265, 0.901], ["O", 0.1965, 0.2847, 0.6716], ["Hf", 0.66, 0.2071, 0.5606], ["Al", 0.7264, 0.0612, 0.7905], ["Hf", 0.1045, 0.1388, 0.5386], ["O", 0.8151, 0.9302, 0.6556], ["O", 0.348, 0.2737, 0.7421], ["O", 0.3306, 0.935, 0.5575], ["O", 0.2639, 0.3313, 0.8207], ["O", 0.7377, 0.2264, 0.7781], ["O", 0.6326, 0.6284, 0.9846], ["O", 0.8724, 0.8669, 0.9807], ["O", 0.1342, 0.1232, 0.9853], ["O", 0.3114, 0.8588, 0.6471], ["Al", 0.4709, 0.6522, 0.8212], ["O", 0.0488, 0.0595, 0.4838], ["Al", 0.3002, 0.1939, 0.6953], ["O", 0.5579, 0.7108, 0.8631], ["O", 0.9578, 0.1952, 0.7218], ["Al", 0.6172, 0.6326, 0.5207], ["O", 0.3819, 0.527, 0.8265], ["O", 0.1058, 0.6173, 0.4536], ["Al", 0.4594, 0.6956, 0.5878], ["O", 0.7856, 0.2596, 0.8988], ["O", 0.3849, 0.377, 0.4642], ["O", 0.196, 0.9812, 0.8696], ["O", 0.763, 0.4414, 0.9554], ["Al", 0.1124, 0.2843, 0.8201], ["O", 0.2631, 0.5126, 0.7499], ["O", 0.2238, 0.2325, 0.4928], ["O", 0.3539, 0.065, 0.811], ["O", 0.6061, 0.6641, 0.788], ["O", 0.9923, 0.5482, 0.5375], ["Al", 0.5778, 0.0896, 0.7042], ["O", 0.8787, 0.016, 0.8077]]}, "structure_after_r2scan": {"lattice_angstrom": [[11.106, 0.0, 0.0], [0.0, 11.106, 0.0], [0.0, 0.0, 31.384]], "sites_fractional": [["Si", 0.9823, 0.9863, 0.4443], ["Ge", 0.2632, 0.2775, 0.4383], ["Si", 0.0123, 0.5199, 0.432], ["Ge", 0.2144, 0.7268, 0.438], ["Si", 0.5142, 0.0241, 0.4454], ["Ge", 0.7211, 0.2316, 0.4436], ["Si", 0.4799, 0.4768, 0.442], ["Ge", 0.7731, 0.7805, 0.4468], ["Si", 0.1236, 0.3816, 0.3935], ["Ge", 0.378, 0.1269, 0.3991], ["Si", 0.1126, 0.8776, 0.3978], ["Ge", 0.3743, 0.6217, 0.3998], ["Si", 0.6143, 0.3719, 0.398], ["Ge", 0.8766, 0.1272, 0.4012], ["Si", 0.6159, 0.8765, 0.4033], ["Ge", 0.871, 0.6376, 0.3963], ["Si", 0.0007, 0.2479, 0.3542], ["Ge", 0.2459, 0.9995, 0.355], ["Si", 0.0003, 0.7529, 0.3521], ["Ge", 0.2517, 0.5028, 0.3516], ["Si", 0.5007, 0.2476, 0.3527], ["Ge", 0.7444, 0.0004, 0.3561], ["Si", 0.5021, 0.7486, 0.3561], ["Ge", 0.7441, 0.5003, 0.355], ["Si", 0.1223, 0.125, 0.3096], ["Ge", 0.3778, 0.375, 0.3096], ["Si", 0.1223, 0.625, 0.3096], ["Ge", 0.3778, 0.875, 0.3096], ["Si", 0.6223, 0.125, 0.3096], ["Ge", 0.8778, 0.375, 0.3096], ["Si", 0.6223, 0.625, 0.3096], ["Ge", 0.8778, 0.875, 0.3096], ["Si", 0.0027, 0.0, 0.2654], ["Ge", 0.2472, 0.25, 0.2654], ["Si", 0.0027, 0.5, 0.2654], ["Ge", 0.2472, 0.75, 0.2654], ["Si", 0.5027, 0.0, 0.2654], ["Ge", 0.7472, 0.25, 0.2654], ["Si", 0.5027, 0.5, 0.2654], ["Ge", 0.7472, 0.75, 0.2654], ["Si", 0.1223, 0.375, 0.2212], ["Ge", 0.3778, 0.125, 0.2212], ["Si", 0.1223, 0.875, 0.2212], ["Ge", 0.3778, 0.625, 0.2212], ["Si", 0.6223, 0.375, 0.2212], ["Ge", 0.8778, 0.125, 0.2212], ["Si", 0.6223, 0.875, 0.2212], ["Ge", 0.8778, 0.625, 0.2212], ["Si", 0.0027, 0.25, 0.1769], ["Ge", 0.2472, 0.0, 0.1769], ["Si", 0.0027, 0.75, 0.1769], ["Ge", 0.2472, 0.5, 0.1769], ["Si", 0.5027, 0.25, 0.1769], ["Ge", 0.7472, 0.0, 0.1769], ["Si", 0.5027, 0.75, 0.1769], ["Ge", 0.7472, 0.5, 0.1769], ["Si", 0.1223, 0.125, 0.1327], ["Ge", 0.3778, 0.375, 0.1327], ["Si", 0.1223, 0.625, 0.1327], ["Ge", 0.3778, 0.875, 0.1327], ["Si", 0.6223, 0.125, 0.1327], ["Ge", 0.8778, 0.375, 0.1327], ["Si", 0.6223, 0.625, 0.1327], ["Ge", 0.8778, 0.875, 0.1327], ["Si", 0.0015, 0.0015, 0.0872], ["Ge", 0.2508, 0.2428, 0.0893], ["Si", 0.0043, 0.4983, 0.0877], ["Ge", 0.2476, 0.7489, 0.0865], ["Si", 0.5068, 0.9975, 0.0879], ["Ge", 0.749, 0.2479, 0.0876], ["Si", 0.5001, 0.5077, 0.0904], ["Ge", 0.7524, 0.7435, 0.088], ["Si", 0.1246, 0.3656, 0.0465], ["Ge", 0.3968, 0.1308, 0.0415], ["Si", 0.1082, 0.86, 0.041], ["Ge", 0.3907, 0.6361, 0.0422], ["Si", 0.6171, 0.3801, 0.0491], ["Ge", 0.8841, 0.1302, 0.0408], ["Si", 0.6263, 0.8701, 0.0449], ["Ge", 0.8854, 0.6226, 0.0409], ["Si", 0.032, 0.2322, 0.9969], ["Ge", 0.2227, 0.0254, 0.0162], ["Si", 0.9682, 0.7617, 0.9897], ["Ge", 0.2743, 0.4777, 0.0107], ["Si", 0.4887, 0.2907, 0.9995], ["Ge", 0.7681, 0.9788, 0.0025], ["Si", 0.5381, 0.7372, 0.9952], ["Ge", 0.7297, 0.5103, 0.0032], ["O", 0.5558, 0.5368, 0.4794], ["O", 0.7863, 0.4611, 0.7283], ["O", 0.7141, 0.0346, 0.7285], ["O", 0.3474, 0.1984, 0.8834], ["O", 0.5535, 0.5731, 0.5709], ["O", 0.4958, 0.2925, 0.812], ["O", 0.8719, 0.3525, 0.655], ["O", 0.9856, 0.2854, 0.953], ["O", 0.0935, 0.1446, 0.7903], ["O", 0.7413, 0.2757, 0.4995], ["O", 0.0544, 0.4268, 0.7958], ["Hf", 0.94, 0.9857, 0.6075], ["Hf", 0.1921, 0.8933, 0.694], ["O", 0.5399, 0.814, 0.6081], ["O", 0.5488, 0.0562, 0.5744], ["Hf", 0.1534, 0.5502, 0.5661], ["O", 0.4306, 0.6512, 0.6411], ["Al", 0.3365, 0.0519, 0.8656], ["O", 0.6124, 0.9242, 0.7934], ["Hf", 0.8792, 0.6853, 0.5577], ["O", 0.7051, 0.0382, 0.9555], ["O", 0.8376, 0.5943, 0.611], ["O", 0.2741, 0.1727, 0.562], ["Hf", 0.1364, 0.5784, 0.9159], ["O", 0.9985, 0.1545, 0.6053], ["Hf", 0.7984, 0.2795, 0.7162], ["O", 0.9213, 0.0231, 0.8936], ["Al", 0.4086, 0.0796, 0.5469], ["Hf", 0.6654, 0.9409, 0.606], ["O", 0.1281, 0.6225, 0.8269], ["O", 0.5151, 0.4806, 0.7413], ["O", 0.7411, 0.7277, 0.4998], ["Al", 0.5346, 0.8362, 0.8976], ["Al", 0.3851, 0.8482, 0.5117], ["O", 0.5057, 0.7998, 0.9509], ["O", 0.4457, 0.9877, 0.4905], ["O", 0.7973, 0.3384, 0.5765], ["O", 0.4369, 0.9438, 0.8802], ["O", 0.0733, 0.9701, 0.5612], ["O", 0.0248, 0.9491, 0.7322], ["Hf", 0.8642, 0.5374, 0.6737], ["Al", 0.1634, 0.5919, 0.7093], ["O", 0.185, 0.5516, 0.9737], ["O", 0.217, 0.5427, 0.6581], ["O", 0.0453, 0.8676, 0.8164], ["O", 0.1488, 0.74, 0.7193], ["O", 0.0206, 0.2339, 0.8608], ["Hf", 0.4409, 0.9284, 0.775], ["O", 0.985, 0.47, 0.8898], ["O", 0.8862, 0.8879, 0.4629], ["O", 0.7709, 0.0854, 0.5829], ["Hf", 0.6846, 0.4804, 0.5997], ["O", 0.3187, 0.4416, 0.5882], ["O", 0.9965, 0.2845, 0.5396], ["O", 0.358, 0.7828, 0.807], ["Hf", 0.7021, 0.7766, 0.8236], ["Al", 0.4604, 0.8115, 0.6642], ["O", 0.496, 0.7468, 0.5274], ["O", 0.5813, 0.3193, 0.603], ["Hf", 0.7327, 0.861, 0.7045], ["Al", 0.5205, 0.2892, 0.654], ["O", 0.4936, 0.0917, 0.7477], ["O", 0.5804, 0.9581, 0.6666], ["Al", 0.3593, 0.5135, 0.6365], ["O", 0.3769, 0.8753, 0.7177], ["Hf", 0.3297, 0.3361, 0.5334], ["Hf", 0.3817, 0.3631, 0.8665], ["O", 0.8056, 0.8198, 0.7643], ["O", 0.5726, 0.2552, 0.9602], ["Hf", 0.7513, 0.0466, 0.8959], ["Hf", 0.1989, 0.7919, 0.8416], ["Al", 0.1147, 0.4144, 0.658], ["O", 0.3778, 0.3755, 0.9842], ["O", 0.4818, 0.2264, 0.5292], ["O", 0.8481, 0.6822, 0.8338], ["O", 0.2573, 0.4589, 0.8961], ["O", 0.7992, 0.4225, 0.8273], ["Al", 0.9385, 0.3149, 0.9014], ["Al", 0.4118, 0.1945, 0.781], ["Hf", 0.6707, 0.2979, 0.8329], ["Al", 0.3792, 0.4226, 0.7275], ["O", 0.2887, 0.6899, 0.5738], ["O", 0.5813, 0.753, 0.7011], ["Al", 0.0621, 0.104, 0.7368], ["Hf", 0.1936, 0.8471, 0.5899], ["O", 0.263, 0.791, 0.4856], ["Hf", 0.0274, 0.0439, 0.8447], ["Al", 0.941, 0.8926, 0.7752], ["O", 0.677, 0.1163, 0.8408], ["Al", 0.6651, 0.3411, 0.9272], ["O", 0.0322, 0.5074, 0.696], ["O", 0.6879, 0.882, 0.88], ["O", 0.0792, 0.9055, 0.6407], ["O", 0.4343, 0.1601, 0.6669], ["Hf", 0.8779, 0.4059, 0.5179], ["O", 0.8204, 0.8508, 0.5772], ["Al", 0.94, 0.3026, 0.6039], ["O", 0.9235, 0.4292, 0.4583], ["Hf", 0.937, 0.5288, 0.8318], ["O", 0.2122, 0.4654, 0.5175], ["Hf", 0.6396, 0.5874, 0.7248], ["O", 0.644, 0.231, 0.6837], ["O", 0.5702, 0.3772, 0.8835], ["O", 0.6263, 0.108, 0.46], ["O", 0.0099, 0.6963, 0.9475], ["Al", 0.2181, 0.4985, 0.8037], ["O", 0.0563, 0.7202, 0.5768], ["O", 0.6651, 0.514, 0.661], ["O", 0.2047, 0.0749, 0.7105], ["O", 0.751, 0.54, 0.5378], ["O", 0.0551, 0.4241, 0.6064], ["O", 0.4211, 0.4047, 0.6709], ["O", 0.8062, 0.6893, 0.6976], ["O", 0.2181, 0.7287, 0.8972], ["O", 0.1891, 0.2886, 0.6699], ["Hf", 0.6558, 0.2062, 0.5565], ["Al", 0.7209, 0.0641, 0.7861], ["Hf", 0.1022, 0.1395, 0.5361], ["O", 0.8098, 0.9338, 0.6522], ["O", 0.3421, 0.2729, 0.7389], ["O", 0.3274, 0.9362, 0.5549], ["O", 0.2509, 0.3391, 0.818], ["O", 0.7288, 0.2293, 0.7738], ["O", 0.6312, 0.629, 0.9866], ["O", 0.8695, 0.8666, 0.9816], ["O", 0.1323, 0.1263, 0.9869], ["O", 0.305, 0.8584, 0.6425], ["Al", 0.4628, 0.6563, 0.8183], ["O", 0.0446, 0.0628, 0.4819], ["Al", 0.2937, 0.1949, 0.6914], ["O", 0.5484, 0.7151, 0.8605], ["O", 0.9502, 0.198, 0.7193], ["Al", 0.6138, 0.6319, 0.5182], ["O", 0.3714, 0.5324, 0.8232], ["O", 0.1016, 0.6179, 0.4547], ["Al", 0.454, 0.6961, 0.5841], ["O", 0.7806, 0.2597, 0.8969], ["O", 0.3822, 0.3787, 0.4631], ["O", 0.191, 0.98, 0.8638], ["O", 0.7557, 0.4419, 0.9539], ["Al", 0.102, 0.2863, 0.8153], ["O", 0.2553, 0.5123, 0.7457], ["O", 0.2209, 0.2311, 0.4906], ["O", 0.355, 0.0628, 0.8075], ["O", 0.5973, 0.6662, 0.7851], ["O", 0.9845, 0.5456, 0.5347], ["Al", 0.5731, 0.0906, 0.6991], ["O", 0.8728, 0.0179, 0.8031]]}, "definitions": "The barrier for holes is the channel's valence edge less the insulator's, and that for electrons is the insulator's conduction edge less the channel's. By our own rule, the glass's valence edge passes over one filled level for every 20 anions, which in oxides usually puts it 0.2 to 0.7 eV under the highest, and with nitrogen can put it further. Its conduction edge passes over up to as many empty levels that are spread over fewer than ten atoms.", "run_times": ["r²SCAN and HSE06 on the channel's crystal in our DFT code (8 atoms): 40 s on 16 vCPUs (AMD EPYC).", "melt, quench and vibrations of the glass with PET-MAD, 6 runs (110 atoms): 1,183 to 3,055 s each on 4 vCPUs (AMD EPYC, Intel Xeon).", "r²SCAN relaxation of the glass in our DFT code, 6 runs (110 atoms): 103 to 421 s each on 16 vCPUs (AMD EPYC, Intel Xeon).", "levels of the glass in our DFT code, once with HSE06 and twice with dielectric-dependent PBE0, 6 runs (110 atoms): 289 to 497 s each on 16 vCPUs (AMD EPYC).", "melt and quench of the insulator on the channel with PET-MAD, 10 runs (236 atoms): 584 to 1,478 s each on 16 vCPUs (AMD EPYC, Intel Xeon).", "r²SCAN relaxation of the stack in our DFT code, 10 runs (236 atoms): 184 to 511 s each on 16 vCPUs (AMD EPYC, Intel Xeon)."]}